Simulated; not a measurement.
{"formula": "MgHfIrCu", "space_group": "F-43m", "property": "Mössbauer parameters", "of": {"nucleus": "193Ir"}, "method": {"name": "r²SCAN", "program": "dft", "known_error": "In our tests its isomer shifts missed 7 measured ones by 0.12 mm/s on average, of a range of 2.5, but none was in an alloy."}, "notes": ["The parameters are for atoms at rest. They are calculated with harder PAW data than usual. Velocities are for the γ ray of 73 keV.", "The isomer shift is against Ir metal, from the density at the nucleus by a straight line that is fitted to the measured shifts of 7 sites. So few sites make the known error itself unsure, and five of them are complex ions, which we calculated in salts of our own choice.", "The values leave out spin–orbit coupling."], "values": {"sites": {"Ir": {"isomer_shift_mm_per_s": 1.92, "quadrupole_splitting_mm_per_s": 0}}}, "structure": {"cell": {"a": 6.347}, "sites": [["Mg", "4a", 0, 0, 0], ["Hf", "4b", 0.5, 0.5, 0.5], ["Ir", "4c", 0.25, 0.25, 0.25], ["Cu", "4d", 0.75, 0.75, 0.75]], "relaxed_in": "r²SCAN", "starting_structure": "a calculated one from the Alexandria database"}, "ground_state": {"method": "r²SCAN", "program": "dft", "energy_above_hull_meV_per_atom": 59, "magnetic_order": "none"}, "notes_on_the_results": {"notes": ["By Löwdin's projections, Ir's d orbitals hold 8.26 electrons. These counts move charge from anions to cations, so they compare only between sites with like neighbours, and to about 0.03 electron."]}, "run_times": {"this_property": ["r²SCAN single point with electric field gradients, 2 runs (4 atoms, 800 eV cutoff): 46 s (18×18×18 k-mesh) and 94 s (25×25×25 k-mesh) on 4 vCPUs (AMD EPYC).", "r²SCAN single point (4 atoms, 15×15×15 k-mesh): 18 s on 4 vCPUs (AMD EPYC).", "Together these used 11 vCPU-minutes."]}}